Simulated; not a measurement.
{"step": "SiH4* → SiH3* + H*", "covered_by": "F*, 21 in the cell, or 16.9 a nm²", "face": "tetragonal WSi₂(112)", "about": "Part of a network of reactions for the thermal atomic layer deposition of WSi2 on itself. The slab was cut from the crystal at rev-vdW-DF2's lattice (a = 3.226, c = 7.858 Å), and is 8.4 Å thick, with its lowest 57% of atoms held and Si outermost. In rev-vdW-DF2 it had the lowest surface energy of 19 endings of 9 low-index faces that aren't polar, each in its smallest cell, at chemical potentials midway between those of the film's equilibria with its two neighbouring solids. In rev-vdW-DF2's tests of this slab with Cl, CO and an adatom, a finer k-mesh than the energies' moved an energy of adsorption by up to 0.005 eV (0.3%), a wider cell (where the site was the same) by 0.04 eV (2.4%), and more held layers by 0.09 eV (5.5%), where the percentages are of those energies' mean size. Its outer atoms shift off their symmetric places, in patterns that lie within 0.02 eV a cell of one another. The film is taken to be this form of the crystal, though it may grow in another, or be amorphous.", "method": "Plane-wave PAW DFT in our DFT code. rev-vdW-DF2 made the structures and vibrations, from starts that learned potentials proposed, and r²SCAN+rVV10, optB88-vdW and RPBE are single points on those structures. optB88-vdW is close kin to rev-vdW-DF2, so their agreement shows little. RPBE has no dispersion, so it binds large fragments too weakly, to the slab and to each other. A star marks what is adsorbed. Energies are electronic, with no zero-point energy unless they say so. PET-MAD ran with D3 dispersion. The slab is W24Si60, with its lowest 48 atoms held, in a cell of 1.24 nm² by 25 Å, with a dipole correction. Its k-mesh is 2×2 shifted for structures and 3×3 for energies, which are extrapolated from a Gaussian smearing of 0.2 eV. Each energy had a search for lower electronic states. rev-vdW-DF2's also tested for a magnet, and the other methods have spin only where it found one. In a bond or a structure the slab's atoms are marked (s) and the layer's (l), and z is from the slab's highest atom under the layer alone. Atoms count as bonded within 1.22 times the sum of their covalent radii plus 0.1 Å, and hollows of different stacking aren't told apart. Wavenumbers are with the slab held still, so by the reduced mass the stretch of a bond to one of its atoms is too low, by up to about half where that atom is much the lighter. The layer is held still too, so the stretch of a heavy atom's bond to one of its light atoms can be several times too low. The layer's copies are spectators, and whatever the equation names is added to them. Every structure has that same count, which stay whole on the slab but are arranged anew, and its energy is taken against the layer alone, as its own search arranged it, which needn't be the lowest way. What is added can squeeze the spectators into the rest of a small cell, which can cost more than on a wide face at this coverage. Only a metal atom that is added, bare or in a complex, may bond to spectators, and not if one of its ligands is their like. Any other bond to one counts as another species, and so as another step. Whether such a layer would form, or last at a process's temperature, isn't tested here. Each reactant and product is at its lowest found, in a cell of its own with the whole layer. But SiH4* was sought by landing the free molecule, so a lower form may lie behind a barrier. A path may pass through such a form, and the values still count from the given one.", "the_layer_alone_in_rev-vdW-DF2": {"copies_by_their_bonds": {"F to 1 Si": 13, "F to 1 Si and 1 W": 4, "F to 2 Si": 4}, "it_rebuilds_the_face": "It moves atoms of the slab by up to about 1.4 Å."}, "search": "The learned potential PET-MAD began 18 scans and 40 guesses with the bonds half made, tried tops in 112 further arrangements of the spectators, and refined the lowest. DFT tried 2 of its lowest paths, and a lower one may exist. Moves between sites, of the spectators too, are taken to be faster than the step.", "known_errors": ["Against 15 barriers of small molecules on Ru, Rh, Ir and NiAl, derived from measurements (three are those of functionals that match molecular beams, one of them RPBE), the mean absolute error was 0.41 eV (46% of the mean size) in rev-vdW-DF2, 0.50 (55%) in r²SCAN+rVV10, 0.35 (39%) in optB88-vdW and 0.16 (18%) in RPBE. On average rev-vdW-DF2 put the 7 from the gas 0.56 eV (77%) too low, the 5 splittings on the surface 0.29 eV (31%) too low and the 3 recombinations 0.28 eV (22%) too high. In rev-vdW-DF2, 29 differences between them of over 0.2 eV (0.87 on average) were 58% off, and 86% had the right sign. So rev-vdW-DF2 missed our pass mark (0.2 eV and 25%, with differences under 50% off and 85% right in sign). RPBE met it. Trends between faces are barely tested. No measured case had a halogen, a precursor or a large ligand, or was on Mo or a silicide.", "That check is of clean faces. Among spectators only two values were checked, water's binding among O on Ru and CO's barrier to burning among O on Rh (with 0.44 of a layer, against the measured 0.5), and the mean absolute error was 0.18 eV (20% of the mean size) in rev-vdW-DF2, 0.33 (37%) in r²SCAN+rVV10, 0.18 (21%) in optB88-vdW and 0.27 (30%) in RPBE. These are too few for a pass.", "A lower arrangement may exist. A fragment that is no step's reactant has seldom had such a start.", "Of 161 random states and tops on covered faces, a search twice as long from another seed found one lower by over 0.1 eV for 29 (18%), by 1.12 eV at most, and only a higher one for 25. It found one for 1 of the 2 that had none.", "In 14 random cases with no spin in the narrower cells, VASP's r²SCAN+rVV10 gave the saddles' heights over their two ends within 0.008 eV of this program's on average (1.0% of their mean size), and 0.04 eV at worst."], "outcome": "The top is a saddle that was converged on DFT's forces, with a negative curvature along its mode. DFT relaxations from its two sides gave the structures before and after it. Those could stop at 0.05 eV/Å, so either may be a shelf and no true minimum.", "top_above_the_reactants_eV": {"covered": {"rev-vdW-DF2": 1.76, "r²SCAN+rVV10": 1.75, "optB88-vdW": 1.8, "RPBE": 2.36, "range": "0.61 eV, 32% of their mean size (0.05 eV without RPBE)"}, "clean": {"rev-vdW-DF2": 0.45, "r²SCAN+rVV10": 0.38, "optB88-vdW": 0.55, "RPBE": 0.59}}, "top_above_the_free_molecule_eV": {"covered": {"r²SCAN+rVV10": 1.52, "optB88-vdW": 1.5, "RPBE": 2.47, "signs": "agree"}, "clean": {"rev-vdW-DF2": 0.22, "r²SCAN+rVV10": 0.15, "optB88-vdW": 0.27, "RPBE": 0.7}}, "top_above_the_products_eV": {"covered": {"rev-vdW-DF2": 1.49, "r²SCAN+rVV10": 1.71, "optB88-vdW": 1.5, "RPBE": 1.52, "range": "0.22 eV, 14% of their mean size (0.22 eV without RPBE)"}, "clean": {"rev-vdW-DF2": 1.62, "r²SCAN+rVV10": 1.74, "optB88-vdW": 1.7, "RPBE": 1.77}}, "reaction_energy_eV": {"covered": {"rev-vdW-DF2": 0.28, "r²SCAN+rVV10": 0.03, "optB88-vdW": 0.3, "RPBE": 0.84, "range": "0.81 eV, 223% of their mean size (0.27 eV without RPBE)", "signs": "too near zero to tell"}, "clean": {"rev-vdW-DF2": -1.17, "r²SCAN+rVV10": -1.36, "optB88-vdW": -1.15, "RPBE": -1.18}}, "rise_of_the_top_from_the_clean_face_eV": {"r²SCAN+rVV10": 1.37, "optB88-vdW": 1.23, "RPBE": 1.77, "signs": "agree"}, "rates": {"about": "By transition-state theory, at kT/h over the highest in free energy of the top and the two sides, with no tunnelling, diffusion or count of equivalent paths. Where two fragments meet, a constant is per site, and is to be multiplied by both coverages. The adsorbate's atoms vibrate harmonically on a rigid slab, with imaginary modes and those under 50 cm⁻¹ raised to that, which understates the entropy of what is loosely bound. They leave out the layer's own vibrations and the entropy of its arrangements.", "°C": [200, 300, 400], "forward": {"rev-vdW-DF2_zero_point_change_to_the_top_eV": -0.02, "rev-vdW-DF2_prefactor_over_the_top_at_300_°C_per_s": "6.2e+10", "log10_rate_constant_per_s": {"rev-vdW-DF2": [-7.7, -4.5, -2.3], "r²SCAN+rVV10": [-7.6, -4.4, -2.2], "optB88-vdW": [-8.2, -4.9, -2.6], "RPBE": [-14.1, -9.8, -6.8], "range": [6.5, 5.4, 4.6], "range_without_RPBE": [0.6, 0.5, 0.4]}}, "backward": {"rev-vdW-DF2_zero_point_change_to_the_top_eV": -0.02, "rev-vdW-DF2_prefactor_over_the_top_at_300_°C_per_s": "4.7e+12", "log10_rate_constant_per_s": {"rev-vdW-DF2": [-2.9, -0.2, 1.8], "r²SCAN+rVV10": [-5.4, -2.2, 0.1], "optB88-vdW": [-3.1, -0.3, 1.6], "RPBE": [-3.3, -0.5, 1.5], "range": [2.5, 2.0, 1.7], "range_without_RPBE": [2.5, 2.0, 1.7]}}, "from_the_gas": {"about": "Of an ideal gas that is trapped at every collision, and then either leaves or takes this step, on 15 sites a nm². It assumes a free way to where the path begins, which may be a ready hole in the layer, so the real chance may be orders of magnitude lower.", "collisions_per_site_and_s_at_10_Pa": [14000.0, 13000.0, 12000.0], "log10_chance_per_collision_if_the_way_in_is_free": {"rev-vdW-DF2": [-19.6, -16.5, -14.4], "r²SCAN+rVV10": [-19.3, -16.3, -14.2], "optB88-vdW": [-19.1, -16.1, -14.0], "RPBE": [-29.4, -24.7, -21.3], "range": [10.3, 8.6, 7.3], "range_without_RPBE": [0.5, 0.4, 0.4]}}}, "in_rev-vdW-DF2": {"apart": {"SiH4*": "it lies clear of the slab", "H*": "H to 1 W", "SiH3*": "Si to 1 Si"}, "along_the_path": {"before": {"eV_against_the_top_on_the_structures_mesh": -1.32, "parting_Si1–H3_Å": 1.53, "bonded": "no bond to the slab"}, "top": {"eV_against_the_top_on_the_structures_mesh": 0.0, "parting_Si1–H3_Å": 2.12, "bonded": "Si to 1 Si; H to 1 Si"}, "after": {"eV_against_the_top_on_the_structures_mesh": -0.3, "parting_Si1–H3_Å": 2.94, "bonded": "Si to 1 Si; H to 1 Si and 1 W"}}, "at_the_top": {"bonds_to_the_slab_Å": {"Si1–Si(s)": [2.58], "H3–Si(s)": [1.56]}, "own_bonds_Å": {"Si1–H2": 1.48, "Si1–H4": 1.48, "Si1–H5": 1.48}, "bader_charge_e": -0.11, "bader_charges_e": {"Si1": 2.23, "H2": -0.61, "H3": -0.53, "H4": -0.58, "H5": -0.61}, "work_function_eV": {"the_layer_alone": 6.75, "with_it": 6.38}, "wavenumbers_cm-1": "708i 108 139 208 290 465 503 612 807 901 925 1885 2194 2227 2239", "to_the_nearest_spectators_Å": ["H3–F(l) 2.06", "H3–F(l) 2.34", "Si1–F(l) 2.90"], "structure_Å": "Si1 0.00 0.00 1.40; H2 0.23 -1.44 1.65; H3 -1.05 -0.08 -0.44; H4 1.03 0.88 1.99; H5 -1.37 0.41 1.78; Si(s) 0.31 0.19 -1.15; F(l) -3.08 0.22 -0.35; F(l) -2.00 -2.19 -0.83; F(l) -0.50 2.76 0.67"}}, "notes": ["In RPBE the reactant lies above the free molecule at this structure, so barriers and rates from that state mean little there."], "doubts": ["Some of these results are doubtful; see the notes after them."], "notes_on_the_results": {"doubts": ["SiH4*, with the layer, moves an atom of the slab by about 1.42 Å, so it doesn't simply lie on the face as that was cut.", "H*, with the layer, moves an atom of the slab by about 1.2 Å, so it doesn't simply lie on the face as that was cut.", "SiH3*, with the layer, moves an atom of the slab by about 1.49 Å, so it doesn't simply lie on the face as that was cut.", "In rev-vdW-DF2 2 of 3 starts of SiH3* on the clean face didn't stay as they were. The lowest of those became SiH2* + H*, 0.44 eV below the given state, which may be short-lived."]}, "run_times": ["a search for a fragment's layers with the learned potential PET-MAD (113 atoms): 4,293 s on 16 vCPUs (AMD EPYC).", "anneals by molecular dynamics, and relaxations with a learned potential, and not DFT (105 atoms): 107 s on one shared H100.", "relaxations with a learned potential, and not DFT (105 atoms): 2 s on one shared H100.", "rev-vdW-DF2 relaxation of a slab in our DFT code, 5 runs (105 atoms): 83 to 92 s each on 16 vCPUs (AMD EPYC).", "rev-vdW-DF2 single point on a slab in our DFT code, with a search for lower electronic states, 3 runs (105 to 110 atoms): 23 to 659 s each on 16 vCPUs (AMD EPYC, Intel Xeon).", "a search for a fragment's poses with the learned potential PET-MAD (89 atoms): 140 s on 16 vCPUs (AMD EPYC).", "a search for a step's saddles with the learned potential PET-MAD, 2 runs (89 to 110 atoms): 1,162 to 2,422 s each on 16 vCPUs (AMD EPYC, Intel Xeon).", "a search for a fragment's poses among spectators with the learned potential PET-MAD (110 atoms): 1,246 s on 16 vCPUs (Intel Xeon).", "rev-vdW-DF2 search for a saddle and its ends in our DFT code, with the learned potential PET-MAD choosing the steps (110 atoms): 756 s on 16 vCPUs (AMD EPYC).", "r²SCAN+rVV10 single point on a slab in our DFT code, with a search for lower electronic states, 2 runs (105 to 110 atoms): 163 to 219 s each on 16 vCPUs (AMD EPYC, Intel Xeon).", "optB88-vdW single point on a slab in our DFT code, with a search for lower electronic states, 2 runs (105 to 110 atoms): 51 s each on 16 vCPUs (AMD EPYC).", "RPBE single point on a slab in our DFT code, with a search for lower electronic states, 2 runs (105 to 110 atoms): 42 to 51 s each on 16 vCPUs (AMD EPYC, Intel Xeon).", "rev-vdW-DF2 force constants of an adsorbate by finite differences in our DFT code (110 atoms): 337 s on 16 vCPUs (AMD EPYC)."]}